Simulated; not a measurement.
{"title": "Cl₂ breaking the Si–Si back bond of (*Si)₂(*SiCl)SiCl, on Si(100)-(2×1), with one Cl on each dimer atom (strained by -2%)", "sort": "cleavage of a back bond", "process": "chemical etching, by neutral molecules or atoms in a vacuum, with no ions, light or solvent", "equation": "(*Si)₂(*SiCl)SiCl + Cl₂(g) → (*Si)(*SiCl)SiCl₂ + *SiCl", "notation": "A star marks an atom that is bound to the rest of the solid, a dot a dangling bond, and (g) one molecule or atom in the gas.", "surface": "Si(100)-(2×1), with one Cl on each dimer atom. The slab was compressed by 2% along both directions of its plane, and its held atoms kept their heights.", "molecules": ["Cl₂, chlorine"], "series": [{"series": "A molecule breaks one of a surface atom's bonds (the proton's relay: none; the surface: Si(100)-(2×1), with one Cl on each dimer atom; the site: 1; the bond: to *Si (a back bond); the atom's end groups: Cl; the atom's bonds to the solid: 3; the strain, in %: -2)", "what_changes": "the etchant", "here": "Cl₂"}, {"series": "A molecule breaks one of a surface atom's bonds (the etchant: Cl₂; the proton's relay: none; the surface: Si(100)-(2×1), with one Cl on each dimer atom; the site: 1; the atom's end groups: Cl; the atom's bonds to the solid: 3; the strain, in %: -2; the kind of bond: one to the solid)", "what_changes": "the bond", "here": "to *Si (a back bond)"}, {"series": "A molecule breaks one of a surface atom's bonds (the etchant: Cl₂; the proton's relay: none; the surface: Si(100)-(2×1), with one Cl on each dimer atom; the site: 1; the bond: to *Si (a back bond); the atom's end groups: Cl; the atom's bonds to the solid: 3)", "what_changes": "the strain, in %", "here": "-2"}, {"series": "A molecule breaks one of a surface atom's bonds (the etchant: X₂; the proton's relay: none; the surface: Si(100)-(2×1), with one X on each dimer atom; the site: 1; the bond: to *Si (a back bond); the atom's end groups: X; the atom's bonds to the solid: 3; the strain, in %: -2)", "what_changes": "the halogen X", "here": "Cl"}], "method": {"slab": "The slab was cut from the bulk crystal, with 7 atomic layers and an H-capped back. The lowest 2 layers and their H are held. For this record DFT relaxed all but the 32 held atoms of the slab's 80 (Si₅₆H₁₆Cl₈), in a periodic cell of 10.65 by 10.65 Å at 90° (1.14 nm²) that is 27.5 Å high. The cell's sides and the held atoms' places were set beforehand, with our DFT code, another plane-wave PAW code.", "dft": "Plane-wave PAW DFT in VASP 6.6.1, with a cutoff of 500 eV, a 2×2 mesh of k-points shifted from Γ by 0.5 and 0.5 of a step, Gaussian smearing of 0.01 eV and a dipole correction. Each gas is one molecule in a box, at the same cutoff. The PAW datasets are VASP's Cl_h, H_GW and Si, whose projectors are applied in real space on slabs. Structures were converged on r²SCAN+rVV10's own forces, to 0.03 eV/Å unless a doubt says otherwise, by our optimiser, in which a learned potential only chooses the next point. Each energy is then a single point from a fresh start, with its total moment held at a whole number. Where a closed shell on a slab had orbitals that polarise easily, or a narrow gap, a start with opposed moments was tried too, and a triplet if that won, if the gap was narrow or, in r²SCAN+rVV10, if one atom had filled and empty levels close together. A molecule with a small gap was tried at other total moments. Other methods began from r²SCAN+rVV10's moments, and on a slab kept an open shell's total. The lowest state is given, and that search can miss a lower one. The values in HSE06-D3(BJ), rev-vdW-DF2 and RPBE are such single points on r²SCAN+rVV10's structures, and not those methods' own minima or saddles. RPBE has no dispersion term, so can put a state that dispersion binds, as it does a large adsorbed molecule, far too high. Short launches in RPBE start each run, seed its spins, and print the charges of r²SCAN+rVV10's orbitals, which they then hold still. Their energies and forces, of which VASP can warn, aren't used. HSE06's exact exchange is on VASP's coarser grid (PRECFOCK = Fast), which by an estimate puts about 1% of such cases off by 0.02 to 0.05 eV, or over 10% of a small value.", "search": "Paths were searched with the potential PET-MAD (PET-MAD-S 1.6, learned from r²SCAN without spin), with D3(BJ) added. From 2 choices of reacting atoms it relaxed 102 poses with the bonds half made, tried to climb from 9 of them to saddles, and drove the bonds from 10 other starts, and found 5 paths, repeats included. 2 of the lowest paths were then tried in DFT. A path, or another reaction altogether, may exist. Beside those counts, a second search from 26 new starts, with another learned potential, offered DFT no further path. Paths that begin after some other reaction were refused. That was so for 8 of the first search's tries, so another reaction may come first. Products with no other broken bond were also sought from every side of the bond. A further try sought open lines along which to lead the etchant to the bond, but none looked promising in PET-MAD, so DFT followed none.", "zero_point_terms": "They are harmonic, from the vibrations of 10 atoms at and around the reacting bonds, with all the others held. DFT's are from central differences of 0.03 Å, which soften the turning of an X–H, so that a free H₂'s or HF's reads up to about 200i cm⁻¹. "}, "known_errors": ["Where 17 saddles from the same search were set against experiments, mostly for small molecules on silicon and metals, r²SCAN+rVV10's energy from the gas was off by 0.38 eV on average (70% of their mean size), and too low in 16. Against seven measured activation energies of eliminations from silanes, halodisilanes and germanes in the gas, r²SCAN+rVV10 with zero-point terms was off by 0.18 eV on average (8%), and missed our mark on the changes between like reactions (0.28 eV off, or about 100% of their mean size). On those molecules ωB97M-V (7%) and CCSD(T) (5%) met our marks. The highest step of one atom's removal didn't predict the measured activation energies of eight whole etches of Si and SiO₂, and missed our mark. Three of those, all by halogens or their atoms, had a stage for which no path to a stable product was found, and the other five were off by 0.8 eV on average (about 80%). These checks, and any counts of repeated searches, are from calculations in our DFT code, another code. The quickest 26 of 28 steps that were searched afresh in both codes had the same sort of outcome, though in one a search found only a part of the path. Their r²SCAN+rVV10 barriers and other energies differed by a mean 0.018 eV (under 2%), and by at most 0.05 eV but for two reaction energies (0.13 and 0.28 eV), whose searches probably found different products. The other 2 weren't compared.", "In a random 44 steps with a whole barrier, a harder search from another seed moved that by a mean 0.04 eV (3%), and lowered no highest saddle by over 0.05 eV, but in two it found only a barrier 0.3 or 0.5 eV (5 or 48%) higher. Of eight with a partial or stray path, it lowered one by 1.05 eV (75% of those barriers' mean). Of 11 with no barrier, it gave a saddle in one. ", "Energies are electronic ones, extrapolated to no smearing, with no zero-point, thermal or entropy terms and no spin–orbit coupling. They hold for this slab and coverage, and the slab's size wasn't varied for this case."], "doubts": ["In this step both of the molecule's halves form new bonds. A step in which one atom is taken and the rest escapes as a radical wasn't searched, and may be easier."], "reacting_bonds": {"mechanism_searched": "The reacting Si atom gains Cl, and the Si atom from which it parts gains Cl.", "where_the_product's_search_began": "directly", "bonds_to_form": ["Si49–Cl81", "Si41–Cl82"], "bonds_to_break": ["Cl81–Cl82", "Si49–Si41"]}, "outcome": "No path for this step was found, so the barrier is unknown. The search ended thus: “The search hadn't ended after 291 DFT calculations.” The product is the lowest that a separate search with the potential found, relaxed by DFT.", "values": [{"quantity": "barrier", "definition": "No path was found.", "eV": null}, {"quantity": "adsorption energy", "definition": "The energy of the adsorbed complex less that of the reactants apart. It's negative where the gas binds, before it reacts. Only places near the reacting sites were searched.", "eV": {"r²SCAN+rVV10": -0.19, "HSE06-D3(BJ)": -0.19, "rev-vdW-DF2": -0.17, "RPBE": 0.1}, "agreement": "The slab's 3 methods with dispersion agree on the sign, and span 0.02 eV, or 11% of r²SCAN+rVV10's value. RPBE, without dispersion, has the opposite sign to r²SCAN+rVV10.", "zero_point_term_to_add_eV": {"r²SCAN+rVV10": 0.01}}, {"quantity": "reaction energy", "definition": "The energy of the surface after the step less that of the reactants apart. It's negative where the step releases energy.", "eV": {"r²SCAN+rVV10": -1.33, "HSE06-D3(BJ)": -1.21, "rev-vdW-DF2": -1.27, "RPBE": 0.21}, "agreement": "The slab's 3 methods with dispersion agree on the sign, and span 0.12 eV, or 9% of r²SCAN+rVV10's value. RPBE, without dispersion, has the opposite sign to r²SCAN+rVV10.", "zero_point_term_to_add_eV": {"r²SCAN+rVV10": 0.04}}], "states": {"about": "All of these are r²SCAN+rVV10's, unless a key names another method. An atom's number is its place in the cell, and a bonded neighbour is any atom within about 1.3 times the sum of the covalent radii, which at a saddle can be a mere contact. Energies count from the surface before the step, with any arriving gas far away. A slab's gap and edges are those of the whole thin slab at its k-points, surface states and underside included, so they aren't the material's own. Those points omit Γ, so they can overstate even the slab's gap, and serve only to compare states. Where a molecule has no bound empty level, its LUMO is a state of its box. The dipole is the whole cell's, and is positive where its positive end is on top. Bader's charges are left out where their basins were doubtful, and on a slab with covalent bonds between like atoms, where their signs can mislead. Hirshfeld's are on another scale, and are usually several times smaller. ", "in_order": [{"state": "the surface before the step", "is": "a minimum", "lengths_Å": {"Si49–Si41": 2.33}, "bonded_neighbours_Å": {"Si41": "Si50 2.33, Si49 2.33, Si37 2.34, Si34 2.34", "Si49": "Cl73 2.05, Si48 2.33, Si41 2.33, Si52 2.40"}, "hirshfeld_charges_e": {"Si41": -0.01, "Si49": 0.1}, "gap_eV": {"r²SCAN+rVV10": 1.44, "HSE06-D3(BJ)": 1.89}, "band_edges_from_the_vacuum_eV": {"r²SCAN+rVV10": {"highest_filled": -6.03, "lowest_empty": -4.59}, "HSE06-D3(BJ)": {"highest_filled": -6.31, "lowest_empty": -4.42}}, "dipole_e_Å": -0.63}, {"state": "the arriving gas", "is": "a molecule of Cl₂", "lengths_Å": {"Cl81–Cl82": 1.99}, "bonded_neighbours_Å": {"Cl81": "Cl82 1.99", "Cl82": "Cl81 1.99"}, "hirshfeld_charges_e": {"Cl81": 0.0, "Cl82": 0.0}, "homo_lumo_gap_eV": {"r²SCAN+rVV10": 3.5, "HSE06-D3(BJ)": 4.8}}, {"state": "the adsorbed complex", "is": "a minimum off the path, the lowest that was found with the gas whole, which may lie at another site", "energy_eV": -0.19, "lengths_Å": {"Cl81–Cl82": 1.99, "Cl81–Cl80": 3.5, "Cl81–Cl73": 3.56}, "bonded_neighbours_Å": {"Cl73": "Si49 2.06", "Cl80": "Si56 2.06", "Cl81": "Cl82 1.99", "Cl82": "Cl81 1.99"}, "hirshfeld_charges_e": {"Cl73": -0.09, "Cl80": -0.09, "Cl81": 0.01, "Cl82": 0.0}, "gap_eV": {"r²SCAN+rVV10": 1.44, "HSE06-D3(BJ)": 1.9}, "dipole_e_Å": -0.63}, {"state": "the surface after the step", "is": "a minimum", "energy_eV": -1.33, "lengths_Å": {"Si49–Cl81": 2.08, "Si41–Cl82": 2.12, "Cl81–Cl82": 3.05, "Si49–Si41": 3.74}, "bonded_neighbours_Å": {"Si41": "Cl82 2.12, Si34 2.31, Si50 2.34, Si37 2.39", "Si49": "Cl73 2.05, Cl81 2.08, Si52 2.32, Si48 2.51", "Cl81": "Si49 2.08", "Cl82": "Si41 2.12"}, "hirshfeld_charges_e": {"Si41": 0.09, "Si49": 0.18, "Cl81": -0.07, "Cl82": -0.03}, "gap_eV": {"r²SCAN+rVV10": 1.42, "HSE06-D3(BJ)": 1.87}, "band_edges_from_the_vacuum_eV": {"r²SCAN+rVV10": {"highest_filled": -6.06, "lowest_empty": -4.64}, "HSE06-D3(BJ)": {"highest_filled": -6.35, "lowest_empty": -4.47}}, "dipole_e_Å": -0.63}]}, "structures": {"about": "Positions in Å of the reacting groups and the atoms that hold them, with the vacuum along +z. The minima and saddles are r²SCAN+rVV10's. The slab is periodic in its plane, so two bonded atoms may be printed a cell apart.", "the surface before the step": "Si34 2.67 7.99 12.51; Si37 5.33 5.33 12.31; Si41 4.05 6.60 13.80; Si48 1.39 3.94 13.80; Si49 3.15 4.85 15.03; Si50 5.81 7.51 15.04; Si52 4.84 3.14 15.04; Cl73 2.64 5.35 16.96", "the surface after the step": "Si34 2.69 8.14 12.33; Si37 5.18 5.31 12.45; Si41 4.01 6.93 13.78; Si48 1.57 3.88 14.05; Si49 3.29 3.92 15.89; Si50 5.86 7.60 15.05; Si52 5.08 2.71 15.06; Cl73 2.52 2.86 17.47; Cl81 4.33 5.35 16.98; Cl82 2.38 6.76 15.11"}, "run_times": ["search for the step's paths with the learned potential PET-MAD and D3(BJ), 2 runs (82 atoms): 1,314 to 4,148 s each on 16 vCPUs (AMD EPYC).", "starts for a second search with the learned potential PET-MAD and D3(BJ), 2 runs (82 atoms): 178 to 238 s each on 8 vCPUs (AMD EPYC).", "searches for saddles and their ends with a learned potential, and not DFT, 2 runs (82 atoms): 137 to 165 s each on one shared H100.", "search for the lowest product with the learned potential PET-MAD and D3(BJ) (82 atoms): 184 s on 16 vCPUs (AMD EPYC).", "single points on a second search's paths with the learned potential PET-MAD and D3(BJ) (82 atoms): 32 s on 4 vCPUs (AMD EPYC).", "single points of a molecule or a capped cluster in HSE06-D3(BJ), ωB97M-V, r²SCAN+rVV10, in a triple-zeta basis, in PySCF, 4 runs (23 to 25 atoms): 245 to 356 s each on 16 vCPUs (AMD EPYC, Intel Xeon).", "single points of a molecule or a capped cluster in HSE06-D3(BJ), ωB97M-V, r²SCAN+rVV10, in a triple-zeta basis, in PySCF (2 atoms): 11 s on 8 vCPUs (Intel Xeon).", "search for open lines to the bond with the learned potential PET-MAD and D3(BJ) (82 atoms): 282 s on 16 vCPUs (Intel Xeon).", "search for an intact product with the learned potential PET-MAD and D3(BJ) (82 atoms): 254 s on 16 vCPUs (Intel Xeon)."]}